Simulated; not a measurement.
{"formula": "CsAlF4", "space_group": "I4/mcm", "property": "electric field gradients and quadrupole couplings", "method": {"name": "r²SCAN", "program": "dft", "known_error": "In our tests on 74 crystals, 83 quadrupole couplings of various elements lay typically 10% from the measured ones, and within 25% four times in five, though small ones can be far off."}, "notes": ["The gradients are for atoms at rest. Vzz is the tensor's principal value of largest size. A coupling is the size of eQVzz/h, for the isotope's tabulated quadrupole moment Q (Stone, IAEA, INDC(NDS)-0833, 2021). A site's number counts its element's sites in the structure's order.", "The remaining notes are on the crystal's structure and ground state.", "A measured crystal that otherwise matches it is reported with a distortion to a lower symmetry, which the calculated one lacks.", "A real form can lie above another if it is made at high pressure or temperature. DFT can also misrank two forms, as r²SCAN puts rutile above anatase, and hcp Co above bcc.", "The gap of a halide in r²SCAN is typically 25 to 35% too narrow, by our tests."], "structure": {"cell": {"a": 11.817, "c": 13.372}, "sites": [["Cs", "4a", 0, 0, 0.25], ["Cs", "16l", 0.1601, 0.6601, 0.1831], ["Al", "4d", 0, 0.5, 0], ["Al", "16k", 0.0756, 0.2083, 0], ["F", "8g", 0, 0.5, 0.1311], ["F", "8h", 0.2839, 0.7839, 0], ["F", "16k", 0.0005, 0.6548, 0], ["F", "16k", 0.0681, 0.8572, 0], ["F", "32m", 0.0773, 0.2098, 0.1314]], "relaxed_in": "r²SCAN", "starting_structure": "a measured one from the Crystallography Open Database"}, "values": {"sites": {"Cs1": {"Vzz_1e21_V_per_m2": 1.49, "asymmetry": 0.0, "isotope": "133Cs", "quadrupole_coupling_size_MHz": 0.124, "highest_NQR_line_MHz": 0.027}, "Cs2": {"Vzz_1e21_V_per_m2": -4.41, "asymmetry": 0.26, "isotope": "133Cs", "quadrupole_coupling_size_MHz": 0.366, "highest_NQR_line_MHz": 0.078}, "Al1": {"Vzz_1e21_V_per_m2": -2.79, "asymmetry": 0.18, "Vzz_axis": "along c (towards a neighbouring F)", "isotope": "27Al", "quadrupole_coupling_size_MHz": 9.91, "highest_NQR_line_MHz": 2.95}, "Al2": {"Vzz_1e21_V_per_m2": -3.26, "asymmetry": 0.17, "Vzz_axis": "along c (towards a neighbouring F)", "isotope": "27Al", "quadrupole_coupling_size_MHz": 11.5, "highest_NQR_line_MHz": 3.44}, "F1": {"Vzz_1e21_V_per_m2": 6.58, "asymmetry": 0.0}, "F2": {"Vzz_1e21_V_per_m2": 10.6, "asymmetry": 0.37}, "F3": {"Vzz_1e21_V_per_m2": 10.5, "asymmetry": 0.26}, "F4": {"Vzz_1e21_V_per_m2": 11.9, "asymmetry": 0.13}, "F5": {"Vzz_1e21_V_per_m2": 6.87, "asymmetry": 0.13}}}, "ground_state": {"method": "r²SCAN", "program": "dft", "energy_above_hull_meV_per_atom": 8, "magnetic_order": "none"}, "notes_on_the_results": {"notes": ["By Löwdin's projections, Al1's p orbital along the axis of Vzz holds 0.39 electrons, and the two across it 0.36 each on average; Al2's p orbital along the axis of Vzz holds 0.38 electrons, and the two across it 0.36 each on average. These counts move charge from anions to cations, so they compare only between sites with like neighbours, and to about 0.03 electron. In our tests an imbalance of under 0.2 electron followed the gradient poorly.", "The remaining notes are on the crystal's structure and ground state.", "The crystal's relaxation began in space group I-4c2 with 60 atoms in the primitive cell, and ended within 0.03 Å of the higher symmetry of space group I4/mcm.", "The crystal lies 8 meV per atom above another structure of this formula, a measured one (COD 7221224) in space group P-62m."]}, "run_times": {"this_property": ["r²SCAN single point with electric field gradients (60 atoms, 75 k-points): 64 s on 16 vCPUs (Intel Xeon).", "r²SCAN single point (60 atoms, 75 k-points): 75 s on 16 vCPUs (Intel Xeon).", "Together these used 37 vCPU-minutes."]}}